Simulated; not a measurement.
{"formula": "TiB2", "space_group": "P6/mmm", "property": "the elastic constants, and the bulk, shear and Young's moduli", "method": {"name": "small strains, starting from the crystal as relaxed in LDA", "program": "our DFT code", "run_in": "LDA", "as_run": ["Our DFT code strained the relaxed crystal, in LDA."], "in_general": "The cell is strained slightly along each independent direction, its atoms are relaxed, and the elastic constants are read from the stresses, in the ground state's own method and magnetic order. The moduli are Hill's means for a dense polycrystal at 0 K. They say how a perfect crystal gives at first, and nothing of when it yields or breaks. Our DFT code, VASP or ABINIT gives the forces and stresses, and our own scripts fit the constants to them. Outside our DFT code they also relax the atoms, and they correct VASP's stress for its cutoff."}, "notes": ["Our DFT code strained the relaxed crystal, in LDA."], "values": {"bulk_modulus_in_GPa": 280, "shear_modulus_in_GPa": 280, "Young's_modulus_in_GPa": 630}, "structure": {"cell": {"a": 2.994, "c": 3.159}, "sites": [["Ti", "1a", 0, 0, 0], ["B", "2d", "1/3", "2/3", 0.5]], "relaxed_in": "LDA", "starting_structure": "a measured one from the Crystallography Open Database"}, "notes_on_the_results": {"notes": ["Elastic constants in GPa (atoms relaxed under strains of about 2%, x along a and y in the plane of a and b): C₁₁ = 703, C₁₂ = 77.6, C₁₃ = 121, C₃₃ = 495, C₄₄ = 289.", "A polycrystal, by Hill's mean: bulk modulus 280 GPa, shear modulus 280 GPa, Young's modulus 630 GPa, Poisson's ratio 0.13."]}, "run_times": {"this_calculation": ["Our DFT code, LDA relaxation in a fixed cell for the elastic constants, 2 runs (3 atoms, 14,375 k-points, 1 step): 3 s each on 4 vCPUs (AMD EPYC).", "Our DFT code, LDA relaxation in a fixed cell for the elastic constants, 2 runs (3 atoms, 14,375 k-points, 3 steps): 9 to 25 s each on 16 vCPUs (AMD EPYC).", "Together these used 9.5 vCPU-minutes."]}}